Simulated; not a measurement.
{"formula": "Fe5SiC", "space_group": "Cmc2_1", "property": "magnetic ground state among collinear orders", "method": {"name": "r²SCAN", "program": "dft", "known_error": "On metals of V to Ni other than oxides and halides in our tests, it told rightly whether a magnet has a net moment or is an antiferromagnet in 82 of 96, made strong magnets' net moments 14% too large on average, and gave moments to 13 of 22 that have no magnetic order. Its competing phases and elements may have used any of our builds. Put on one zero, their energies agreed within 0.13 meV per atom in nine of ten, but about one magnetic run in fifty ended in another state."}, "notes": ["The moments are spins alone, and a site's is that within a sphere whose radius is about 0.4 of its atom's shortest bond.", "A label such as Fe1 counts that element's sites, in the structure's order.", "Moments that are too large can reverse the polarisation's sign, as they do in iron.", "r²SCAN puts the magnetic metals Cr, Fe and Co too low in energy beside many of their compounds, so one that has been made can seem unstable, most of all where that element is among its competing phases.", "In our tests r²SCAN made most magnetic metals' net moments too large, a few by over half. A weak moment can be several times too large, and even a large one may not be real."], "caution": "Some of these results are doubtful; see the notes after them.", "structure": {"cell": {"a": 10.031, "b": 7.897, "c": 7.425}, "sites": [["Fe", "4a", 0, 0.0386, 0.0239], ["Fe", "4a", 0, 0.3445, 0.5], ["Fe", "8b", 0.1195, 0.3192, 0.9977], ["Fe", "8b", 0.1242, 0.4953, 0.2501], ["Fe", "8b", 0.1519, 0.1588, 0.3147], ["Fe", "8b", 0.1525, 0.1649, 0.6911], ["Si", "8b", 0.2477, 0.0776, 1.0019], ["C", "4a", 0, 0.2982, 0.2145], ["C", "4a", 0, 0.3128, 0.7815]], "relaxed_in": "r²SCAN", "starting_structure": "a calculated one from the Materials Project"}, "values": {"magnetic_order": "ferromagnetic", "kind_of_order_is_decided_in_this_method": true, "net_moment_μB_per_formula_unit": 11.55, "magnetisation_T": 1.83, "site_moments_μB": {"Fe1": 2.94, "Fe2": 2.52, "Fe3": 1.92, "Fe4": 1.84, "Fe5": 2.62, "Fe6": 2.64, "Si": -0.1, "C1": -0.15, "C2": -0.16}, "spin_polarisation_at_fermi_level_percent": -33, "list_of_orders": [{"order": "parallel spins", "energy_meV_per_magnetic_atom": 0}, {"order": "spins opposed in none of the Fe3–Fe4 pairs at 2.33 Å, none at 2.35 Å, none of the Fe2–Fe5 pairs at 2.52 Å, none of the Fe1–Fe3 pairs at 2.53 Å, none of the Fe2–Fe4 pairs at 2.53 Å and all of the Fe5–Fe6 pairs at 2.57 Å", "energy_meV_per_magnetic_atom": 94}, {"order": "spins opposed in none of the Fe3–Fe4 pairs at 2.33 Å, none at 2.35 Å, all of the Fe2–Fe5 pairs at 2.52 Å, none of the Fe1–Fe3 pairs at 2.53 Å, all of the Fe2–Fe4 pairs at 2.53 Å and none of the Fe5–Fe6 pairs at 2.57 Å", "energy_meV_per_magnetic_atom": 109}, {"order": "spins opposed in all of the Fe3–Fe4 pairs at 2.33 Å, none at 2.35 Å, none of the Fe2–Fe5 pairs at 2.52 Å, all of the Fe1–Fe3 pairs at 2.53 Å, all of the Fe2–Fe4 pairs at 2.53 Å and none of the Fe5–Fe6 pairs at 2.57 Å", "energy_meV_per_magnetic_atom": 143}]}, "ground_state": {"method": "r²SCAN", "program": "dft", "energy_above_hull_meV_per_atom": 68}, "notes_on_the_results": {"notes": ["By their coarse meshes of k-points, the list's energies can be several meV off.", "The polarisation is averaged over about 0.1 eV, and is negative since it favours the minority spin.", "This is the lowest state found from 58 collinear starts. The list's distances and energies, per Fe, are from rougher runs with fewer k-points, on the structure relaxed from parallel spins. With the two compared states relaxed and with the full k-points, the best other state lies 73 meV per Fe higher. The list leaves out further states, from +123 up."]}}